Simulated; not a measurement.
{"formula": "Y2S3", "space_group": "Ia-3", "property": "relaxed structure and formation energy", "method": {"name": "r²SCAN+rVV10", "program": "dft"}, "notes": ["A learned potential took the relaxation's first steps, and DFT finished it. No distortion of lower symmetry was looked for, except any that an order of spins or orbitals brings, so the crystal may be unstable against one.", "The hull is built from a list of measured and predicted phases of these elements, in the same method. Most of those were relaxed by a learned potential and then loosely by DFT, which in a few left the potential's cell as it was.", "In our tests the cohesive energies of 22 transition metals missed by 0.4 eV per atom on average, and a compound carries its elements' errors in proportion.", "A label such as Y1 counts that element's sites, in the structure's order.", "The gap in r²SCAN+rVV10 is typically 20 to 30% too narrow, by our tests."], "structure": {"cell": {"a": 12.659}, "sites": [["Y", "8a", 0, 0, 0], ["Y", "24d", 0.2975, 0, 0.25], ["S", "48e", 0.0895, 0.1435, 0.6332]], "relaxed_in": "r²SCAN+rVV10", "before_relaxation": {"source": "a guess, made by putting other elements into another crystal's structure, and relaxing or resizing it with learned potentials", "space_group": "Ia-3", "cell": {"a": 12.718}, "sites": [["Y", "8a", 0, 0, 0], ["Y", "24d", 0.2968, 0, 0.25], ["S", "48e", 0.0902, 0.1428, 0.6333]]}}, "values": {"formation_energy_eV_per_atom": -2.415, "energy_above_hull_meV_per_atom": 13, "cohesive_energy_eV_per_atom": 6.0, "band_gap_eV": 2.54, "gap_is_direct": true, "least_direct_gap_eV": 2.54, "density_g_per_cm3": 3.59, "volume_Å3_per_atom": 25.36, "magnetic_order": "none", "dimensions_of_bonding": 3, "is_polar": false, "nearest_neighbours_Å": {"Y–S": 2.73}, "neighbours": {"Y1": "6 S at 2.73 Å [YS₆ octahedron, angles 83 to 97°]", "Y2": "6 S (2 at 2.73, 2 at 2.74 and 2 at 2.75 Å)", "S": "4 Y (2 at 2.73, 1 at 2.74 and 1 at 2.75 Å)"}, "lowest_mixture_of_other_formulas": [{"formula": "Y15S22", "space_group": "C2/m", "share_of_atoms": 0.925, "formation_energy_eV_per_atom": -2.417, "structure_is_by_analogy": true}, {"formula": "YS2", "space_group": "P2_1/c", "share_of_atoms": 0.075, "formation_energy_eV_per_atom": -2.037, "structure_is_by_analogy": true}], "energy_above_that_mixture_meV_per_atom": -26}, "measured": ["Measured on Y2S3 (monoclinic, P21/m): band gap 2.58 eV.", "Measured on Y2S3 (P21/m): cohesive energy 5.91 eV per atom (heats of formation).", "Measured on Y2S3 (monoclinic, P21/m): density 3.91 g/cm³.", "Measured on Y2S3 (δ, P21/m): density 3.87 g/cm³.", "Measured on Y2S3 (P21/m): formation enthalpy -1180 kJ/mol (298 K).", "Measured on Y2S3 (P21/m): formation enthalpy -1180 kJ/mol, or -2.446 eV/atom (298 K).", "Measured on Y2S3 (P21/m): volume 23.57 Å³/atom (293 K, diffraction)."], "notes_on_the_results": {"notes": ["Through its 6 S, each Y shares edges with 6 Y, and corners with 6 Y (Y–S–Y 129 to 130°).", "The formation energy is relative to hcp Y (ferromagnetic in r²SCAN+rVV10, unlike the real metal; the moments lower that metal by about 40 meV per Y atom) and orthorhombic S₈.", "The crystal lies 13 meV per atom above another structure of this formula, one from the Materials Project in space group Pnma. That structure has a formation energy of −2.427 eV per atom and 21.4 Å³ per atom, and is listed with 20 atoms in its primitive cell. On its own mesh of k-points, that structure's gap is 0.9 eV in r²SCAN+rVV10 (a full calculation, which looks between those k-points, may find it up to 1 eV narrower, or closed). The Materials Project or the COD lists a sample in that space group.", "Another structure of this formula, a measured one (COD 4030479) in space group P2_1/m, lies 3 meV per atom below the crystal, which counts as a tie, and its volume is about 7% smaller.", "The relaxed crystal is itself among the listed phases, one built by analogy with a form of Tm₂S₃.", "No moments survive from a start with parallel spins.", "The band gap is direct, at Γ."], "on_the_method": {"known_error": "On compounds with a large volume per atom in our tests, it missed measured formation enthalpies by 0.06 eV per atom and volumes by 1.7% on average. Its competing phases and elements may have used any of our builds. Put on one zero, their energies agreed within 0.13 meV per atom in nine of ten, but about one magnetic run in fifty ended in another state."}}, "run_times": {"relaxation_and_ground_state": ["The learned potential PET-MAD, first guess at the structure, which DFT may not use (40 atoms): 11 s on 4 vCPUs (Intel Xeon).", "r²SCAN+rVV10 single point, 2 runs (40 atoms): 9 s (2×2×2 k-mesh, spin-polarised) and 9 s (4×4×4 k-mesh) on 16 vCPUs (AMD EPYC).", "r²SCAN+rVV10 relaxation (40 atoms, 2×2×2 k-mesh, 4 steps): 10 s on 16 vCPUs (AMD EPYC).", "r²SCAN+rVV10 single point with band energies, 2 runs (40 atoms, 3×3×3 k-mesh): 7 s (bands at 2 k-points) and 10 s (bands at 8 k-points) on 16 vCPUs (AMD EPYC).", "Together these used 13 vCPU-minutes."]}}